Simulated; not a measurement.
{"material": "amorphous Hf₃₃Zr₃₁Ta₂₁Al₁₅ oxide", "family": "amorphous high-κ oxides", "design": {"base": "Hf", "second": "Ta", "second_percent": 21, "third": "Zr", "third_percent": 31, "fourth": "Al", "fourth_percent": 15, "nitrogen": 0}, "nominal_atomic_percent": {"Al": 4.95, "Hf": 10.89, "O": 67.0, "Ta": 6.93, "Zr": 10.23}, "method": "One cell of this glass, which learned potentials quenched from the melt and DFT then relaxed. One cell's values scatter about the glass's. Springs kept the hot anions from pairing. So fast a quench leaves more disorder than a real glass has, and the composition may really crystallise or unmix. VASP then calculated the cells in r²SCAN+rVV10 at one k-point, without spin. A cell counts as relaxed if no force is over 0.15 eV/Å. A learned potential proposes how the ions follow a strain or a field, and directions in which it slides are pinned. That can leave one cell's modulus a fifth too high. The moduli are Voigt's averages, an upper bound. Neighbours are counted within 1.32 times the cation's usual distance to its three nearest anions, and their means are over the cations. The mean bond length averages each kind of bond's median. The formation energy is from the elements' crystals and molecules, whose runs had their own cutoff and k-meshes, with no correction. The electrons' responses are plain r²SCAN's. The spectrum is of independent electrons on a finer mesh, with the empty bands raised by HSE06's shift. Tauc's line is fitted where α is 30,000 to 200,000 per cm, and no gap is given where it ends well below the cells' lowest transitions. The index is at 633 nm, from ε∞ in a finite field, with that spectrum's dispersion.", "check_against_measurements": {"summary": "Against measurements on dense films and bulk glasses of oxides and oxynitrides, this method's mean error, and its root-mean-square error in a change, were: density 1% low and 5% (45 cases); Young's modulus 18% low and 21% (29 cases); index 1% high and 3% (34 cases); dielectric constant κ 3% low and 37% (76 cases); Tauc gap 13% low and 23% (31 cases, and 1 with no value). Over amorphous materials of all sorts, they were 1% high and 2% for 50 bond lengths, and 1% high and 13% for 53 coordination numbers. No formation energy or thermal conductivity was compared.", "properties": {"density": {"bar": "met", "least_change_taken_as_resolved": "12%"}, "Young's modulus": {"bar": "missed, with an error in a change of 21% (23% among films), against a bar of 11% and 64% for predicting no change", "least_change_taken_as_resolved": "26%"}, "refractive index": {"bar": "missed, with an error in a change of 4.1% among films, against a bar of 3.5% and 19% for predicting no change", "least_change_taken_as_resolved": "7%"}, "dielectric constant κ": {"bar": "missed, with an error in a change of 37% (45% among films), against a bar of 15% and 90% for predicting no change", "least_change_taken_as_resolved": "57%"}, "Tauc gap": {"bar": "missed, with an error in a change of 23%, against a bar of 9% and 39% for predicting no change", "least_change_taken_as_resolved": "26%"}, "mean bond length": {"bar": "missed, with an error in a change of 2.7% among films, against a bar of 2% and 22% for predicting no change", "least_change_taken_as_resolved": "4%"}, "mean coordination number": {"bar": "missed, with an error in a change of 13% (15% among films), against a bar of 10% and 69% for predicting no change", "least_change_taken_as_resolved": "17%"}}}, "known_limit": "In the comparison with measurements, five of nine films with much La or Zr had a calculated κ of 1.6 to 1.8 times the measured one, though two of LaLuO₃ had a third too little. So a rise in κ that comes from adding either may not be real.", "atoms_in_the_cell": {"Al": 5, "Hf": 11, "O": 67, "Ta": 7, "Zr": 10}, "density_g_per_cm3": 7.183, "youngs_modulus_gpa": 120.309, "mean_coordination": 5.97, "mean_bond_length_angstrom": 2.048, "formation_energy_ev_per_atom": -3.471, "static_dielectric_constant": 18.898, "refractive_index": 2.09, "tauc_gap_ev": 5.004, "bulk_modulus_gpa": 91.946, "shear_modulus_gpa": 46.925, "electronic_dielectric_constant": 4.228, "hse06_gap_between_levels_at_gamma_ev": 5.078, "failures": [], "structure_from_the_learned_potential": {"cubic_cell_side_angstrom": 10.773, "positions_angstrom": {"Al": [[10.597, 0.895, 1.659], [8.671, 3.091, 0.923], [4.836, 6.051, 8.472], [8.034, 2.855, 9.033], [2.847, 5.915, 0.254]], "Hf": [[8.712, 8.978, 1.094], [9.708, 10.628, 4.317], [10.601, 3.523, 3.665], [5.488, 3.504, 6.806], [1.11, 8.191, 7.068], [7.744, 5.928, 10.153], [5.816, 6.624, 1.803], [3.264, 4.162, 2.924], [0.166, 5.894, 1.531], [5.179, 3.667, 10.561], [6.741, 0.826, 1.057]], "O": [[1.146, 4.824, 10.728], [5.42, 1.859, 5.675], [1.333, 0.516, 0.936], [2.124, 5.877, 2.232], [7.645, 10.155, 2.312], [4.61, 10.084, 8.251], [5.418, 7.72, 8.468], [10.265, 1.54, 3.259], [7.851, 10.324, 10.472], [7.846, 0.585, 4.814], [6.581, 4.986, 0.857], [4.808, 2.767, 8.682], [4.358, 7.203, 0.41], [1.585, 3.176, 2.837], [5.123, 5.561, 6.806], [8.462, 8.887, 4.429], [4.53, 2.754, 3.547], [4.61, 5.971, 3.29], [7.349, 6.262, 3.273], [6.209, 5.018, 9.141], [9.803, 4.128, 1.825], [7.521, 2.491, 2.194], [7.827, 6.432, 5.755], [7.277, 7.551, 0.568], [1.497, 6.937, 5.549], [4.183, 7.54, 5.267], [2.845, 9.674, 10.611], [5.868, 0.638, 3.249], [2.941, 2.486, 10.453], [8.733, 3.234, 4.742], [7.031, 2.367, 10.373], [10.558, 5.624, 3.669], [4.828, 10.149, 5.131], [3.323, 3.67, 6.871], [9.786, 6.302, 10.479], [8.417, 9.768, 7.697], [2.598, 9.605, 6.418], [5.885, 8.359, 3.145], [9.579, 4.56, 7.83], [2.137, 1.24, 7.992], [9.901, 7.717, 6.427], [10.26, 10.005, 2.315], [0.425, 9.721, 5.302], [0.361, 3.841, 5.669], [9.73, 7.462, 2.111], [10.258, 9.327, 10.578], [6.221, 4.223, 4.976], [8.817, 4.059, 10.133], [3.958, 4.654, 1.073], [10.426, 1.224, 5.971], [1.521, 7.26, 0.295], [9.446, 1.536, 0.536], [9.321, 1.767, 8.46], [1.21, 3.833, 8.297], [7.409, 3.074, 7.392], [5.218, 10.339, 0.486], [2.003, 8.545, 2.821], [5.027, 2.028, 0.996], [3.082, 7.677, 7.786], [3.592, 5.18, 9.422], [8.072, 7.089, 8.554], [0.854, 6.382, 8.097], [3.288, 0.427, 2.736], [2.747, 4.992, 4.685], [6.399, 8.543, 6.042], [0.412, 9.978, 7.967], [2.45, 1.296, 5.282]], "Ta": [[4.068, 1.031, 4.322], [4.413, 8.827, 6.877], [2.816, 2.836, 8.614], [10.748, 5.173, 9.215], [1.296, 0.319, 6.473], [6.583, 9.763, 4.14], [8.149, 8.021, 6.995]], "Zr": [[9.434, 2.957, 6.614], [6.879, 2.437, 4.122], [5.885, 6.28, 5.003], [9.03, 6.866, 4.115], [3.379, 0.757, 0.779], [4.597, 8.944, 9.987], [2.713, 7.081, 3.927], [9.439, 10.621, 9.156], [1.244, 9.09, 1.052], [1.79, 4.992, 6.422]]}}, "structure_relaxed_by_dft": {"cubic_cell_side_angstrom": 10.734, "positions_angstrom": {"Al": [[10.527, 0.902, 1.632], [8.546, 3.153, 0.914], [4.634, 6.162, 8.397], [8.014, 2.816, 8.991], [2.844, 5.92, 0.261]], "Hf": [[8.639, 8.918, 1.069], [9.699, 10.564, 4.298], [10.555, 3.504, 3.622], [5.46, 3.545, 6.81], [1.125, 8.111, 7.106], [7.687, 5.913, 10.06], [5.765, 6.473, 1.765], [3.248, 4.145, 2.886], [0.165, 5.88, 1.512], [5.165, 3.652, 10.494], [6.742, 0.843, 1.076]], "O": [[1.123, 4.766, 10.706], [5.392, 1.877, 5.68], [1.296, 0.532, 0.872], [2.152, 5.859, 2.171], [7.618, 10.108, 2.313], [4.605, 10.087, 8.239], [5.516, 7.743, 8.407], [10.249, 1.52, 3.253], [7.792, 10.263, 10.413], [7.829, 0.56, 4.784], [6.671, 4.879, 0.845], [4.792, 2.724, 8.651], [4.346, 7.179, 0.35], [1.567, 3.172, 2.746], [5.061, 5.583, 6.767], [8.459, 8.83, 4.422], [4.515, 2.763, 3.543], [4.557, 5.956, 3.309], [7.299, 6.182, 3.226], [6.101, 5.07, 9.088], [9.721, 4.145, 1.812], [7.467, 2.501, 2.216], [7.799, 6.43, 5.721], [7.177, 7.504, 0.539], [1.509, 6.89, 5.577], [4.153, 7.559, 5.248], [2.881, 9.632, 10.585], [5.834, 0.633, 3.248], [2.958, 2.554, 10.466], [8.707, 3.23, 4.713], [7.01, 2.402, 10.344], [10.577, 5.618, 3.646], [4.806, 10.124, 5.13], [3.305, 3.656, 6.864], [9.733, 6.284, 10.457], [8.354, 9.77, 7.632], [2.604, 9.513, 6.518], [5.876, 8.273, 3.144], [9.573, 4.573, 7.724], [2.108, 1.214, 8.023], [9.911, 7.719, 6.423], [10.204, 9.963, 2.276], [0.484, 9.675, 5.261], [0.377, 3.763, 5.607], [9.646, 7.42, 2.101], [10.193, 9.257, 10.53], [6.2, 4.232, 4.977], [8.809, 4.054, 10.029], [4.096, 4.752, 1.104], [10.383, 1.174, 5.969], [1.501, 7.231, 0.261], [9.317, 1.549, 0.571], [9.314, 1.76, 8.435], [1.176, 3.795, 8.259], [7.384, 3.077, 7.371], [5.214, 10.326, 0.545], [1.947, 8.485, 2.788], [5.019, 2.035, 1.006], [3.215, 7.505, 7.815], [3.526, 5.125, 9.396], [8.141, 7.087, 8.516], [0.861, 6.356, 8.12], [3.244, 0.432, 2.741], [2.695, 4.948, 4.639], [6.391, 8.545, 5.987], [0.387, 9.894, 7.962], [2.449, 1.27, 5.312]], "Ta": [[4.056, 1.043, 4.326], [4.462, 8.81, 6.865], [2.797, 2.829, 8.612], [10.679, 5.122, 9.205], [1.291, 0.284, 6.485], [6.562, 9.709, 4.12], [8.149, 8.008, 6.947]], "Zr": [[9.408, 2.936, 6.581], [6.846, 2.433, 4.138], [5.849, 6.286, 4.977], [8.988, 6.807, 4.058], [3.365, 0.772, 0.794], [4.677, 8.941, 9.969], [2.688, 7.05, 3.919], [9.398, 10.564, 9.109], [1.238, 9.07, 1.012], [1.761, 4.944, 6.398]]}}, "run_times": ["melt and quench on the learned potential PET-MAD-S 1.6 (with VASP's single points, to correct its pressure), 6 runs (100 to 103 atoms): 5,325 to 7,138 s each on 4 vCPUs (AMD EPYC, Intel Xeon).", "r²SCAN+rVV10 relaxation in VASP, 6 runs (100 to 103 atoms): 414 to 3,251 s each on 16 vCPUs (AMD EPYC, Intel Xeon).", "r²SCAN response to a field in VASP, 4 runs (100 to 103 atoms): 1,704 to 2,458 s each on 16 vCPUs (AMD EPYC).", "r²SCAN+rVV10 force constants in VASP, 4 runs (100 to 103 atoms): 710 to 834 s each on 16 vCPUs (AMD EPYC).", "r²SCAN+rVV10 elastic constants in VASP, 6 runs (100 to 103 atoms): 848 to 4,474 s each on 16 vCPUs (AMD EPYC, Intel Xeon).", "HSE06 levels in VASP, 4 runs (100 to 103 atoms): 150 to 376 s each on 16 vCPUs (AMD EPYC, Intel Xeon).", "r²SCAN optical spectrum in VASP, 4 runs (100 to 103 atoms): 553 to 1,447 s each on 16 vCPUs (AMD EPYC, Intel Xeon)."]}